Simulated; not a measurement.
{"formula": "NbVRu", "space_group": "P4/nmm", "property": "relaxed structure and formation energy", "method": {"name": "r²SCAN", "program": "dft", "known_error": "On alloys and other crystals with few anions or none in our tests, it missed measured formation enthalpies by 0.05 eV per atom and volumes by 1.5% on average. Its competing phases and elements may have used any of our builds. Put on one zero, their energies agreed within 0.13 meV per atom in nine of ten, but about one magnetic run in fifty ended in another state."}, "notes": ["A learned potential took the relaxation's first steps, and DFT finished it. No distortion of lower symmetry was looked for, except any that an order of spins or orbitals brings, so the crystal may be unstable against one.", "The hull is built from a list of measured and predicted phases of these elements, in the same method. Most of those were relaxed by a learned potential and then loosely by DFT, which in a few left the potential's cell as it was.", "In our tests the cohesive energies of 22 transition metals missed by 0.4 eV per atom on average, and a compound carries its elements' errors in proportion.", "The states at the Fermi level are averaged over about 0.1 eV.", "The formation energy is relative to bcc Nb, bcc V and hcp Ru.", "Our list of phases has no other structure of this formula, so none was compared."], "values": {"formation_energy_eV_per_atom": -0.255, "energy_above_hull_meV_per_atom": 70, "cohesive_energy_eV_per_atom": 6.05, "band_gap_eV": 0.0, "states_at_fermi_level_per_eV_per_atom": 0.72, "unenhanced_sommerfeld_coefficient_mJ_per_K2_per_mol_of_atoms": 1.7, "density_g_per_cm3": 9.02, "volume_Å3_per_atom": 15.03, "magnetic_order": "none", "dimensions_of_bonding": 3, "is_polar": false, "nearest_neighbours_Å": {"V–Ru": 2.5, "Nb–Ru": 2.84}, "neighbours": {"Nb": "4 Ru at 2.84 Å, 8 Nb (4 at 2.91 and 4 at 3.09 Å) and 1 V at 3.37 Å", "V": "5 Ru (4 at 2.50 and 1 at 2.99 Å), 8 V (4 at 2.60 and 4 at 2.91 Å) and 1 Nb at 3.37 Å", "Ru": "5 V (4 at 2.50 and 1 at 2.99 Å), 4 Nb at 2.84 Å and 4 Ru at 2.91 Å"}, "lowest_mixture_of_other_formulas": [{"formula": "Nb2Ru", "space_group": "P-3m1", "share_of_atoms": 0.5, "formation_energy_eV_per_atom": -0.275, "structure_is_from": "OQMD"}, {"formula": "V2Ru", "space_group": "I4/mmm", "share_of_atoms": 0.5, "formation_energy_eV_per_atom": -0.374, "structure_is_from": "OQMD"}], "energy_above_that_mixture_meV_per_atom": 70}, "structure": {"origin_choice": 2, "cell": {"a": 2.914, "c": 10.627}, "sites": [["Nb", "2c", 0.25, 0.25, 0.1084], ["V", "2c", 0.25, 0.25, 0.4256], ["Ru", "2c", 0.25, 0.25, 0.7071]], "relaxed_in": "r²SCAN", "before_relaxation": {"source": "a calculated one from the Alexandria database", "space_group": "P4/nmm", "origin_choice": 2, "cell": {"a": 2.933, "c": 10.682}, "sites": [["Nb", "2c", 0.25, 0.25, 0.1059], ["V", "2c", 0.25, 0.25, 0.4259], ["Ru", "2c", 0.25, 0.25, 0.7077]]}}, "notes_on_the_results": {"notes": ["No lower state came from starting with parallel or opposed spins."]}, "run_times": {"relaxation_and_ground_state": ["The learned potential PET-OMat, first guess at the structure, which DFT may not use (6 atoms): 10 s on 4 vCPUs (AMD EPYC).", "r²SCAN single point, 10 runs: from 7 s (6 atoms, 128 k-points, spin-polarised) to 20 s (12 atoms, 196 k-points, spin-polarised, light settings) on 4 vCPUs (AMD EPYC), summing to 1.9 min.", "r²SCAN single point (12 atoms, 216 k-points, spin-polarised, light settings): 12 s on 16 vCPUs (AMD EPYC).", "r²SCAN relaxation (6 atoms, 400 k-points, 6 steps): 14 s on 4 vCPUs (AMD EPYC).", "r²SCAN single point with band energies (6 atoms, 484 k-points, bands at 241 k-points): 14 s on 4 vCPUs (AMD EPYC).", "Together these used 13 vCPU-minutes."]}}